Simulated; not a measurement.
{"formula": "SrLaRu2O6", "space_group": "Pmn2_1", "property": "Mössbauer parameters", "of": {"nucleus": "99Ru"}, "method": {"name": "r²SCAN", "program": "dft", "known_error": "In our tests its isomer shifts missed 11 measured ones by 0.06 mm/s on average, of a range of 1.9."}, "notes": ["The parameters are for atoms at rest. Velocities are for the γ ray of 89.4 keV. The coupling is eQVzz, for the excited level's tabulated quadrupole moment Q of +231 mb (Stone, IAEA, INDC(NDS)-0833, 2021).", "The hyperfine field rests on the calculated magnetic order, leaves out its orbital and dipolar parts, which can be as large, and isn't given as a value. In our tests on two oxides, with parallel spins, it was 0.9 and 2.9 times the measured one.", "The isomer shift is against Ru metal, from the density at the nucleus by a straight line that is fitted to the measured shifts of 11 sites. Four of those are complex ions, which we calculated in salts of our own choice. We haven't compared this nucleus's calculated couplings with measured ones.", "The gradients are those of the magnetic state, whose order, uneven filling of the orbitals or slight distortion can give a site a gradient or an asymmetry that the structure's symmetry forbids.", "The gradient at Ru depends on how its open d shell is filled, which spin–orbit coupling, left out here, can change. In our tests on four salts of Fe with nearly degenerate d orbitals, the splittings were mostly 1.6 to 3 times too large.", "Where the asymmetry is near 1, the signs and Vzz's axis say little.", "The remaining notes are on the crystal's structure and ground state.", "Without a U, r²SCAN can turn an insulating oxide or halide with moments into a metal.", "r²SCAN can give a metal moments that are too large, or that the real one lacks, and can choose the wrong order."], "caution": "Some of these results are doubtful; see the notes after them.", "values": {"sites": {"Ru": {"isomer_shift_mm_per_s": -0.48, "quadrupole_coupling_mm_per_s": 0.17, "Vzz_1e21_V_per_m2": 2.23, "asymmetry": 0.97, "contact_hyperfine_field_T": null}}}, "structure": {"cell": {"a": 7.869, "b": 5.615, "c": 5.569}, "sites": [["Sr", "2a", 0, 0.2103, 0], ["La", "2a", 0, 0.7078, 0.4828], ["Ru", "4b", 0.2494, 0.2493, 0.4931], ["O", "2a", 0, 0.2633, 0.5635], ["O", "2a", 0, 0.7579, 0.9091], ["O", "4b", 0.2098, 0.9571, 0.287], ["O", "4b", 0.2119, 0.4638, 0.2056]], "relaxed_in": "r²SCAN", "starting_structure": "a calculated one from the Materials Project"}, "ground_state": {"method": "r²SCAN", "program": "dft", "energy_above_hull_meV_per_atom": 16, "magnetic_order": "ferromagnetic"}, "notes_on_the_results": {"notes": ["At Ru, a coarser mesh of k-points changes the quadrupole coupling by 0.01 mm/s.", "At Ru the asymmetry is so near 1 that the quadrupole coupling and Vzz have no sign.", "At Ru the calculation gives a contact hyperfine field of −22.0 T, counted as positive along the crystal's net spin moment.", "By Löwdin's projections, Ru's d orbitals hold 6.40 electrons, and dxy + dx²−y² − (dxz + dyz)/2 − dz² is −0.07, with z along the axis of Vzz. These counts move charge from anions to cations, so they compare only between sites with like neighbours, and to about 0.03 electron. A positive imbalance makes Vzz more positive, but uneven p orbitals, which aren't counted, often outweigh it.", "The remaining notes are on the crystal's structure and ground state.", "The ground state leaves out spin–orbit coupling, which is strong on Ru, and can change or remove the moments, and with them the order and any gap."]}, "run_times": {"this_property": ["r²SCAN single point with electric field gradients, 2 runs (20 atoms, spin-polarised): 66 s (350 k-points) and 2.0 min (768 k-points) on 16 vCPUs (AMD EPYC).", "r²SCAN single point (20 atoms, 500 k-points, spin-polarised): 1.8 min on 16 vCPUs (AMD EPYC).", "Together these used 79 vCPU-minutes."]}}